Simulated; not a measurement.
{"formula": "KNa2O(OH)", "space_group": "I4mm", "property": "point defect", "of": {"defect": "Cl on O's site", "site": ["O", "2a", 0, 0, 0.364]}, "method": {"name": "HSE06 supercell at one k-point, with the atoms held where r²SCAN left them after a search in PBEsol, and corrected for its size", "program": "VASP 6.6.1, with our DFT code for the band gap and the permittivities, and pydefect 0.10.1 for the correction"}, "notes": ["Charges from +1 to −1 were calculated, in a supercell of 54 atoms whose images lie 9.8 Å apart. There, at one mean-value k-point, away from Γ, VASP relaxed eleven defect structures with PBEsol, and then, with r²SCAN, the best at each charge that the defect held. A relaxation stops, often at its first step in the second functional, once it is predicted to gain under 4 meV more in the first or 8 meV in the second, and that gain is counted. One that runs out of steps may have up to 50 meV left. The size correction (after Kumagai and Oba) uses a static permittivity of 8.2 to 14.2 by axis. Of two sites it is on the one that is lowest at a charge of +1, by 0.10 eV in PBEsol. Its other charges were started only there, and on another site its levels may differ.", "Only the nearest neighbours are listed, so longer bonds may be left out.", "The remaining notes are on the crystal's structure and ground state.", "The gap in r²SCAN is typically 20 to 30% too narrow, by our tests."], "caution": "Some of these results are doubtful; see the notes after them.", "values": {"host_band_gap_eV": 3.84, "stable_charges": [1, 0], "transition_levels": [{"charges": "+1/0", "above_valence_band_eV": 3.8, "below_conduction_band_eV": 0.04, "kind": "shallow donor"}]}, "structure": {"cell": {"a": 3.901, "c": 10.448}, "sites": [["K", "2a", 0, 0, 0], ["Na", "4b", 0, 0.5, 0.2416], ["O", "2a", 0, 0, 0.364], ["O", "2a", 0, 0, 0.6302], ["H", "2a", 0, 0, 0.4601]], "relaxed_in": "r²SCAN", "starting_structure": "a calculated one, made by putting other elements into a structure from the Materials Project or the Crystallography Open Database and relaxing it with the learned potential PET-OMat"}, "ground_state": {"method": "r²SCAN", "program": "our DFT code", "energy_above_hull_meV_per_atom": 41, "magnetic_order": "none"}, "notes_on_the_results": {"notes": ["VASP then ran HSE06 on three of the defect's structures and on the perfect cell, with the atoms held. Those are the states that were stable in r²SCAN or might become so, and the hybrid hasn't tested any other charge. The valence-band top is the perfect cell's highest level, moved by r²SCAN's step from its k-point to the true top, and the gap of 3.8 eV is HSE06's by our DFT code.", "As the Fermi level rises through the gap, the defect's charge goes from +1 to 0. (+1/0) is shallow: no deeper state of its electron was found, and a hydrogen-like model with a calculated band mass of 0.41 free-electron masses binds it by roughly 0.04 eV. No negative state was found to be stable in the gap (though the crossing (+1/−1) lies only 0.17 eV inside the conduction band).", "Counting from the valence-band top, the study from r²SCAN's energies, in the same gap, has (+1/0) shallow, about 0.04 eV from the conduction-band bottom by a hydrogen-like model.", "At a charge of +1, it has 1 H at 2.09 Å and 4 Na at 2.64 Å, where O had 1 H at 1.00 Å and 4 Na at 2.33 Å, and one H atom has moved 1.3 Å away from the defect's site.", "In HSE06 some of the charge is in a band at a charge of 0, so that state is left out.", "At a charge of +1, HSE06 leaves a force of 0.8 eV/Å, net of any in the perfect cell, on an atom, so that state might gain up to some tenths of an eV by relaxing.", "At a charge of −1 the extra electrons spread widely from each of the search's usual starting structures that settled in PBEsol, whose conduction band lies too low. So three distorted starting structures were relaxed again at a k-point where that band lies 0.88 eV higher. The lowest structure that kept those electrons localised was relaxed in r²SCAN at the usual k-point, and kept them there too.", "These further numbers aren't settled. A state at a charge of 0 isn't counted, since some of the charge is in a band. If it is counted, then by HSE06's own states, at +1, 0 and −1, (+1/0) lies 0.46 eV inside the conduction band. The energy of so spread an electron depends on the cell. At its one k-point, the perfect crystal's lowest empty level lies 0.82 eV above the conduction-band bottom, and the electron gains up to 0.18 eV by exchange with itself.", "A shallow level's depth isn't the hybrid's own, since the model takes its mass and permittivity from the study in r²SCAN. HSE06 often makes so wide a gap too narrow, by a few tenths of an eV or, in the widest, by over 2 eV, so levels may lie further from one edge or both than is given, and one just inside the true gap may be missed."], "on_the_method": {"known_error": "Twenty donors' levels were 0.13 eV from measured ones on average, but the eight deeper than 0.1 eV were 0.3 off and the worst 1.2."}}, "run_times": {"this_property": ["Our DFT code, r²SCAN single point (6 atoms, 128 k-points): 5 s on 4 vCPUs (Intel Xeon).", "Our DFT code, HSE06 single point with band energies, 2 runs (6 atoms, 147 k-points): 2.6 min (bands at 2 k-points) and 2.7 min (bands at 1 k-point) on 16 vCPUs (Intel Xeon).", "Our DFT code, r²SCAN single point with band energies (6 atoms, 243 k-points, bands at 4 k-points): 5 s on 4 vCPUs (Intel Xeon).", "Our DFT code, r²SCAN DFPT Γ-point phonons, permittivity and Born charges with their ground state (6 atoms, 128 k-points, further k-points of its own for the field's response): 17 s on 4 vCPUs (Intel Xeon).", "pydefect, finite-size charge corrections, 13 runs: 2 to 3 s each on 4 vCPUs (AMD EPYC), summing to 33 s.", "Its runs, timed or not, include those on the perfect crystal, and the semilocal search for the defect's structures."]}}